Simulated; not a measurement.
{"formula": "Sc4MgRu2Ga", "space_group": "R-3m", "property": "electric field gradients and quadrupole couplings", "method": {"name": "r²SCAN", "program": "dft", "known_error": "In our tests on 74 crystals, 83 quadrupole couplings of various elements lay typically 10% from the measured ones, and within 25% four times in five, though small ones can be far off."}, "notes": ["The gradients are for atoms at rest. Vzz is the tensor's principal value of largest size. A coupling is the size of eQVzz/h, for the isotope's tabulated quadrupole moment Q (Stone, IAEA, INDC(NDS)-0833, 2021). A site's number counts its element's sites in the structure's order."], "caution": "Some of these results are doubtful; see the notes after them.", "values": {"sites": {"Sc1": {"Vzz_1e21_V_per_m2": 0.5, "asymmetry": 0.0, "isotope": "45Sc", "quadrupole_coupling_size_MHz": 2.66, "highest_NQR_line_MHz": 0.57}, "Sc2": {"Vzz_1e21_V_per_m2": -0.67, "asymmetry": 0.0, "isotope": "45Sc", "quadrupole_coupling_size_MHz": 3.55, "highest_NQR_line_MHz": 0.761}, "Mg": {"Vzz_1e21_V_per_m2": -0.28, "asymmetry": 0.0, "isotope": "25Mg", "quadrupole_coupling_size_MHz": 1.35, "highest_NQR_line_MHz": 0.404}, "Ru": {"Vzz_1e21_V_per_m2": -1.41, "asymmetry": 0.0, "isotope": "101Ru", "quadrupole_coupling_size_MHz": 15.6, "highest_NQR_line_MHz": 4.69}, "Ga": {"Vzz_1e21_V_per_m2": 0.23, "asymmetry": 0.0, "Vzz_axis": "along c (towards a neighbouring Sc)", "isotope": "69Ga", "quadrupole_coupling_size_MHz": 0.972, "highest_NQR_line_MHz": 0.486}}}, "structure": {"cell": {"a": 4.654, "c": 22.995}, "sites": [["Sc", "6c", 0, 0, 0.126], ["Sc", "6c", 0, 0, 0.3769], ["Mg", "3a", 0, 0, 0], ["Ru", "6c", 0, 0, 0.25], ["Ga", "3b", 0, 0, 0.5]], "relaxed_in": "r²SCAN", "starting_structure": "a calculated one from the Alexandria database"}, "ground_state": {"method": "r²SCAN", "program": "dft", "energy_above_hull_meV_per_atom": 86, "magnetic_order": "none"}, "notes_on_the_results": {"notes": ["At Ga, a coarser mesh of k-points changes the gradient by 8%.", "By Löwdin's projections, Ga's p orbital along the axis of Vzz holds 0.99 electrons, and the two across it 0.98 each on average. These counts move charge from anions to cations, so they compare only between sites with like neighbours, and to about 0.03 electron. In our tests an imbalance of under 0.2 electron followed the gradient poorly.", "At Sc1, Sc2, Mg and Ru, a coarser mesh of k-points may change the gradient by up to a quarter, or by 0.04 × 10²¹ V/m² where it is small."]}, "run_times": {"this_property": ["r²SCAN single point with electric field gradients (8 atoms, 2,916 k-points): 12 s on 16 vCPUs (AMD EPYC).", "r²SCAN single point with electric field gradients (8 atoms, 1,372 k-points): 25 s on 4 vCPUs (AMD EPYC).", "r²SCAN single point (8 atoms, 784 k-points): 25 s on 4 vCPUs (AMD EPYC).", "Together these used 6.5 vCPU-minutes."]}}